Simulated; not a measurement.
{"formula": "RbIn5S8", "space_group": "C2/m", "property": "point defect", "of": {"defect": "interstitial S"}, "method": {"name": "DD-RSH-CAM supercell at one k-point, with the atoms held where r²SCAN left them after a search in PBEsol, and corrected for its size", "program": "VASP 6.6.1, with our DFT code for the band gap and the permittivities, and pydefect 0.10.1 for the correction"}, "notes": ["Charges from +4 to −2 were calculated, in a supercell of 56 atoms whose images lie 11.2 Å apart. There, at one mean-value k-point, away from Γ, VASP relaxed 23 defect structures with PBEsol, and then, with r²SCAN, the best at each charge that the defect held. A relaxation stops, often at its first step in the second functional, once it is predicted to gain under 4 meV more in the first or 8 meV in the second, and that gain is counted. One that runs out of steps may have up to 50 meV left. The size correction (after Kumagai and Oba) uses a static permittivity of 16 to 29 by axis.", "The search stops at a charge of +4, though the defect has more electrons to lose. So a level may be missing where the Fermi level is low.", "Only its likeliest places were calculated, so a lower one may have been missed. Only the nearest neighbours are listed, so longer bonds may be left out.", "The remaining notes are on the crystal's structure and ground state.", "The gap in r²SCAN is typically 20 to 30% too narrow, by our tests."], "caution": "Some of these results are doubtful; see the notes after them.", "values": {"host_band_gap_eV": 2.74, "stable_charges": [4, 2, 0], "further_charges_may_be_stable": true, "transition_levels": [{"charges": "+4/+2", "above_valence_band_eV": 0.63, "below_conduction_band_eV": 2.11}, {"charges": "+2/0", "above_valence_band_eV": 1.48, "below_conduction_band_eV": 1.26}]}, "structure": {"cell": {"a": 19.122, "b": 3.883, "c": 9.346, "beta": 103.11}, "sites": [["Rb", "2a", 0, 0, 0], ["In", "2d", 0, 0.5, 0.5], ["In", "4i", 0.1484, 0, 0.4224], ["In", "4i", 0.2111, 0, 0.8389], ["S", "4i", 0.0837, 0, 0.6313], ["S", "4i", 0.2634, 0, 0.3469], ["S", "4i", 0.3345, 0, 0.0209], ["S", "4i", 0.4264, 0, 0.705]], "relaxed_in": "r²SCAN", "starting_structure": "a calculated one from the Materials Project"}, "ground_state": {"method": "r²SCAN", "program": "our DFT code", "energy_above_hull_meV_per_atom": 0, "magnetic_order": "none"}, "notes_on_the_results": {"notes": ["VASP then ran DD-RSH-CAM on six of the defect's structures and on the perfect cell, with the atoms held. Those are the states that were stable in r²SCAN or might become so, and the hybrid hasn't tested any other charge. The valence-band top is the perfect cell's highest level, moved by r²SCAN's step from its k-point to the true top, and the gap of 2.7 eV is DD-RSH-CAM's by our DFT code. DD-RSH-CAM's share of exact exchange falls from 100% at short range to 16% at long range, which is the inverse of the crystal's electronic permittivity, and is half way between at 0.4 Å.", "As the Fermi level rises through the gap, the defect's charge goes from +4 to +2, then 0. (+4/+2) lies 0.63 eV above the valence-band top and 2.11 eV below the conduction-band bottom. It takes more than one electron at once (negative U), and there the charge +3 lies 0.16 eV higher. (+2/0) lies 1.48 eV above the valence-band top and 1.26 eV below the conduction-band bottom. It takes more than one electron at once (negative U), and there the charge +1 lies 0.29 eV higher. No negative state was found to be stable in the gap (though the crossing (0/−2) lies only 0.39 eV inside the conduction band).", "Counting from the valence-band top, the study from r²SCAN's energies, in HSE06's gap of 2.3 eV, has (+4/+2) at 0.34 eV; (+2/0) at 1.15 eV. That puts (+4/+2) 1.99 eV and (+2/0) 1.18 eV below HSE06's conduction-band bottom.", "At a charge of 0, it has 1 S at 2.02 Å, and one S atom has moved 0.9 Å away from it. At a charge of +2, it has 2 S at 2.06 Å, and one Rb atom has moved 0.9 Å away from it. At a charge of +4, it has 3 S at 2.05 to 2.09 Å.", "At a charge of +3, DD-RSH-CAM leaves a force of 0.8 eV/Å, net of any in the perfect cell, on an atom of a localised state that misses being stable by 0.16 eV, so that state might gain up to some tenths of an eV by relaxing.", "In the study in r²SCAN, the last hole at a charge of +4 is bound hardly more deeply, if at all, than one that traps itself in the perfect crystal, which gains 0.22 eV with its self-interaction avoided. So it may belong or pass to the host, and that charge may not be stable."], "on_the_method": {"known_error": "This sort of defect wasn't checked systematically, but donors' levels deeper than 0.1 eV were 0.4 eV from measured ones on average, and anion vacancies' 0.2 eV."}}, "run_times": {"this_property": ["Our DFT code, r²SCAN DFPT permittivity and Born charges with their ground state (14 atoms, 60 k-points, further k-points of its own for the field's response): 47 s on 16 vCPUs (AMD EPYC).", "Our DFT code, RPA@r²SCAN dielectric matrix at one q-point with its ground state (14 atoms, 3 k-points, 1,410 empty bands, 150 eV screening cutoff): 44 s on 16 vCPUs (Intel Xeon).", "Our DFT code, DD-RSH-CAM single point (14 atoms, 36 k-points): 95 s on 16 vCPUs (Intel Xeon).", "Our DFT code, DD-RSH-CAM's screened stand-in single point with band energies (14 atoms, 36 k-points, bands at 3 k-points): 2.9 min on 16 vCPUs (Intel Xeon).", "Our DFT code, r²SCAN single point (14 atoms, 24 k-points): 11 s on 4 vCPUs (Intel Xeon).", "Our DFT code, HSE06 single point with band energies (14 atoms, 36 k-points, bands at 3 k-points): 2.3 min on 16 vCPUs (Intel Xeon).", "Our DFT code, r²SCAN single point with band energies (14 atoms, 60 k-points, bands at 4 k-points): 16 s on 4 vCPUs (Intel Xeon).", "Our DFT code, r²SCAN DFPT Γ-point phonons, permittivity and Born charges with their ground state (14 atoms, 60 k-points, further k-points of its own for the field's response): 54 s on 16 vCPUs (AMD EPYC).", "Our DFT code, r²SCAN DFPT Γ-point phonons with their ground state (14 atoms, 192 k-points): 65 s on 16 vCPUs (AMD EPYC).", "pydefect, finite-size charge corrections, 28 runs: 2 to 3 s each on 4 vCPUs, summing to 57 s.", "Its runs, timed or not, include those on the perfect crystal, and the semilocal search for the defect's structures."]}}